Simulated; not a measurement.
{"formula": "K2AgBi", "space_group": "Cmcm", "property": "surface energy and band edges", "of": {"face": "(1 1 0)", "termination": "K, with Bi at 1.35 Å beneath it as cut"}, "method": {"name": "r²SCAN+rVV10 on a slab, with HSE06 for the band edges that are marked so", "program": "dft", "known_error": "In our tests on ten faces, ionisation energies were on average 0.4 eV off in HSE06 and 0.8 in r²SCAN, and up to 1.1 and 1.7 too low (MgO), and seven faces' affinities 0.3 and 0.4 eV off on average, and up to 0.9 and 1.2; the surface energy is untested."}, "notes": ["The band edges are the crystal's own, and leave out the face's states in the gap.", "The slab is bare and stoichiometric. A learned potential (PET-OMat) chose its cut and starting positions, from which r²SCAN+rVV10 relaxed it, with its middle held. A reconstruction may have been missed.", "The remaining notes are on the crystal's structure and ground state.", "The gap in r²SCAN+rVV10 is typically 20 to 30% too narrow, by our tests.", "With spin–orbit coupling a gap in r²SCAN+rVV10 is usually too narrow, so it needn't be nearer the real one than the gap without."], "structure": {"cell": {"a": 10.543, "b": 8.387, "c": 6.286}, "sites": [["K", "8g", 0.1732, 0.3486, 0.25], ["Ag", "4a", 0, 0, 0], ["Bi", "4c", 0, 0.7271, 0.25]], "relaxed_in": "r²SCAN+rVV10", "starting_structure": "a measured one from the Crystallography Open Database", "slab": {"atoms": 24, "thickness_A": 19.7, "surface_cell": {"a": 6.29, "b": 6.74, "gamma": 90.0}}}, "values": {"surface_energy_J_per_m2": 0.39, "ionisation_energy_eV": 2.82, "electron_affinity_eV": 1.61, "ionisation_energy_hse06_eV": 2.96, "electron_affinity_hse06_eV": 1.59, "gap_at_face_eV": 1.11, "empty_surface_states_below_conduction_bottom_eV": 0.1, "tensile_surface_stress_averaged_over_directions_N_per_m": 0.0, "outer_atoms_move_out_from_slab_middle_A": {"K": -0.38}}, "ground_state": {"method": "r²SCAN+rVV10", "program": "dft", "energy_above_hull_meV_per_atom": 0, "magnetic_order": "none"}, "notes_on_the_results": {"notes": ["The cut breaks 14.2 K–Bi (3.66 to 3.69 Å) bonds per nm², besides 14.2 K–K (3.65 to 4.50 Å) and 9.4 K–Ag (3.79 Å) contacts, for the two new faces together.", "The values leave out spin–orbit coupling, which takes the crystal's gap from 1.21 to 1.02 eV, and can move both band edges.", "Another cut of this face gives 0.4 J/m².", "The remaining notes are on the crystal's structure and ground state.", "The crystal's relaxation began in space group C222_1 with 8 atoms in the primitive cell, and ended within 0.03 Å of the higher symmetry of space group Cmcm."]}, "run_times": {"this_property": ["The learned potential PET-OMat, first guess at the structure, which DFT may not use (8 atoms): 12 s on 4 vCPUs (AMD EPYC).", "The learned potential PET-OMat, screening and relaxations of candidate slabs, 3 runs (at most 128 atoms): from 38 s (1 face) to 4.6 min (13 faces) on 16 vCPUs (AMD EPYC), summing to 6.5 min.", "r²SCAN+rVV10 relaxation in a fixed cell, 7 runs (cell with vacuum): from 12 s (16 atoms, 9 k-points, 4 steps) to 1.7 min (48 atoms, 4 k-points, 14 steps) on 16 vCPUs (AMD EPYC), summing to 3.7 min.", "r²SCAN+rVV10 single point, 10 runs: from 12 s (16 atoms, 25 k-points, cell with vacuum) to 2.6 min (40 atoms, 54 k-points, cell with vacuum) on 16 vCPUs (AMD EPYC), summing to 6.2 min.", "r²SCAN+rVV10 single point, 8 runs: from 10 s (8 atoms, 48 k-points) to 30 s (16 atoms, 12 k-points, cell with vacuum) on 4 vCPUs (AMD EPYC), summing to 2.5 min.", "r²SCAN+rVV10 single point with band energies, 3 runs (bands at 16 k-points, cell with vacuum): from 22 s (24 atoms, 12 k-points) to 55 s (32 atoms, 20 k-points) on 16 vCPUs (AMD EPYC), summing to 1.9 min.", "r²SCAN+rVV10 single point with band energies, 2 runs (8 atoms, bands at 1 k-point): 10 s (36 k-points) and 12 s (75 k-points) on 4 vCPUs (AMD EPYC).", "HSE06 single point with band energies (8 atoms, 75 k-points, bands at 2 k-points): 22 s on 16 vCPUs (AMD EPYC).", "HSE06 single point, 3 runs (cell with vacuum): from 23 s (16 atoms, 4 k-points) to 54 s (24 atoms, 6 k-points) on 16 vCPUs (AMD EPYC), summing to 1.9 min.", "Together these used 5.7 vCPU-hours.", "These runs were for 5 cuts of its faces together."]}}